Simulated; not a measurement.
{"formula": "SrLa5Au6", "space_group": "Cmmm", "property": "Bader charges", "method": {"name": "r²SCAN, with Bader's analysis of the density", "program": "our DFT code", "known_error": "In our tests on over 100 crystals, our DFT code's and VASP's mean charges of an element differed by 0.01 e in the median, and by about 0.3 e at most, in perchlorates, where our DFT code's match a calculation with all the electrons."}, "notes": ["Sites are numbered by element in the order of the structure's list, and are given only where an element's atoms differ by 0.05 e or more.", "A Bader charge is not an oxidation state: in a salt it's usually smaller, and in an alloy it also counts how the atoms share the space.", "Our own script averages the atoms' charges, and gives any maximum of the density on a bond between two like atoms of a non-metal or metalloid to those atoms.", "Electrons between the atoms, as in an electride, count as an atom's unless the density has a maximum there.", "The values leave out spin–orbit coupling."], "structure": {"cell": {"a": 5.336, "b": 16.064, "c": 7.547}, "sites": [["Sr", "2a", 0, 0, 0], ["La", "2d", 0, 0, 0.5], ["La", "4i", 0, 0.3376, 0], ["La", "4j", 0, 0.3341, 0.5], ["Au", "4l", 0, 0.5, 0.2641], ["Au", "8n", 0, 0.173, 0.251]], "relaxed_in": "r²SCAN", "starting_structure": "a calculated one from the Alexandria database"}, "values": {"mean_charges_e": {"Sr": 1.34, "La": 1.5, "Au": -1.48}, "charges_of_unlike_sites_e": {"Au1": -1.51, "Au2": -1.46}, "mean_basin_volumes_Å3": {"Sr": 19.2, "La": 22.8, "Au": 31.7}}, "ground_state": {"method": "r²SCAN", "program": "our DFT code", "energy_above_hull_meV_per_atom": 54, "magnetic_order": "none"}, "run_times": {"this_property": ["Our DFT code, r²SCAN single point with Bader charges (12 atoms, 270 k-points): 19 s on 16 vCPUs (Intel Xeon)."]}}